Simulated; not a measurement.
{"formula": "Ba3RhZn3", "space_group": "C2/m", "property": "electric field gradients and quadrupole couplings", "method": {"name": "r²SCAN", "program": "dft", "known_error": "In our tests on 74 crystals, 83 quadrupole couplings of various elements lay typically 10% from the measured ones, and within 25% four times in five, though small ones can be far off."}, "notes": ["The gradients are for atoms at rest. Vzz is the tensor's principal value of largest size. A coupling is the size of eQVzz/h, for the isotope's tabulated quadrupole moment Q (Stone, IAEA, INDC(NDS)-0833, 2021). A site's number counts its element's sites in the structure's order."], "caution": "Some of these results are doubtful; see the notes after them.", "values": {"sites": {"Ba1": {"Vzz_1e21_V_per_m2": 8.33, "asymmetry": 0.47, "isotope": "137Ba", "quadrupole_coupling_size_MHz": 47.5, "highest_NQR_line_MHz": 24.6}, "Ba2": {"Vzz_1e21_V_per_m2": -5.08, "asymmetry": 0.69, "isotope": "137Ba", "quadrupole_coupling_size_MHz": 29.0, "highest_NQR_line_MHz": 15.6}, "Ba3": {"Vzz_1e21_V_per_m2": -6.26, "asymmetry": 0.62, "isotope": "137Ba", "quadrupole_coupling_size_MHz": 35.7, "highest_NQR_line_MHz": 19.0}, "Rh": {"Vzz_1e21_V_per_m2": -4.51, "asymmetry": 0.72}, "Zn1": {"Vzz_1e21_V_per_m2": 5.05, "asymmetry": 0.1, "Vzz_axis": "at 78° to its shortest bond (to Rh)", "isotope": "67Zn", "quadrupole_coupling_size_MHz": 14.9, "highest_NQR_line_MHz": 4.46}, "Zn2": {"Vzz_1e21_V_per_m2": -4.21, "asymmetry": 0.6, "Vzz_axis": "at 31° to its shortest bond (to Zn)", "isotope": "67Zn", "quadrupole_coupling_size_MHz": 12.4, "highest_NQR_line_MHz": 3.51}, "Zn3": {"Vzz_1e21_V_per_m2": -7.93, "asymmetry": 0.46, "Vzz_axis": "at 15° to its shortest bond (to Rh)", "isotope": "67Zn", "quadrupole_coupling_size_MHz": 23.4, "highest_NQR_line_MHz": 6.75}}}, "structure": {"cell": {"a": 12.192, "b": 4.404, "c": 16.493, "beta": 106.47}, "sites": [["Ba", "4i", 0.0234, 0, 0.3947], ["Ba", "4i", 0.1022, 0, 0.922], ["Ba", "4i", 0.2582, 0, 0.2499], ["Rh", "4i", 0.2819, 0, 0.6159], ["Zn", "4i", 0.3001, 0, 0.4632], ["Zn", "4i", 0.396, 0, 0.9123], ["Zn", "4i", 0.4407, 0, 0.7576]], "relaxed_in": "r²SCAN", "starting_structure": "a calculated one from the Alexandria database"}, "ground_state": {"method": "r²SCAN", "program": "dft", "energy_above_hull_meV_per_atom": 41, "magnetic_order": "none"}, "notes_on_the_results": {"notes": ["At Ba1, Ba2, Ba3 and Rh, a coarser mesh of k-points may change the gradient by up to a quarter, or by 0.04 × 10²¹ V/m² where it is small."]}, "run_times": {"this_property": ["r²SCAN single point with electric field gradients, 2 runs (14 atoms): 18 s (225 k-points) and 43 s (480 k-points) on 16 vCPUs (AMD EPYC)."]}}